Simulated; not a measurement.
{"formula": "La2PtSn3", "space_group": "Cm", "property": "orbital make-up of the electronic states", "method": {"name": "r²SCAN, with Löwdin's projections of the states", "program": "our DFT code", "known_error": "In our tests on 61 crystals, our DFT code and VASP agreed within 0.05 eV on a centre and 1 point on a share nine times in ten, but another choice of orbitals often changes a share by 10 to 60% of itself, and typically moves a centre by 0.1 eV, or by 0.3 for an early metal's d and 0.7 for a metal's p."}, "notes": ["Our DFT code projects the states on free atoms' orbitals, made orthogonal by Löwdin's method, and our own script averages over energy, so counts and shares are approximate.", "A shell's centre is the mean energy of the middle 80% of its filled states, over all its element's atoms, and its marks are the means around their 10% and 90% points. Its count includes its share of the bonds, so a formally empty shell has one too.", "Energies are from the Fermi level, and states are counted down to −12 eV, or −17 for La 5d, Sn 5s and Sn 5p. A shell may have gaps between its marks, so its centre is a mean and needn't be a level. Weight in a distant band can pull a mark far out, and the centre too.", "Densities of states are of both spins, and are converged to about 5%, except beside narrow peaks and in dips. Those at the Fermi level are averaged over about 0.1 eV, so beside a steep edge they take in its tail.", "The rest of the states lies in shells that aren't named, such as most elements' outer s, or in no orbital, as between the atoms. Most metals' empty p shells aren't projected on, so their neighbours' counts and shares take in part of that weight.", "The d shell of La is wide enough to take in part of the neighbours' states, so its weight in the filled states and at the Fermi level can be too high.", "The f shell of La is empty in the free atom, so its count is mixed in from other states, and its weight in the filled states and at the Fermi level depends much on the projection.", "These states are calculated without spin–orbit coupling, which would split Pt 5d and Sn 5p."], "structure": {"cell": {"a": 11.694, "b": 4.721, "c": 7.599, "beta": 130.41}, "sites": [["La", "2a", 0, 0, 0], ["La", "2a", 0.1257, 0, 0.6077], ["Pt", "2a", 0.3866, 0, 0.5759], ["Sn", "2a", 0.3912, 0, 0.2146], ["Sn", "2a", 0.6819, 0, 0.9478], ["Sn", "2a", 0.7465, 0, 0.4177]], "relaxed_in": "r²SCAN", "starting_structure": "a calculated one from the Alexandria database"}, "values": {"filled_shells": {"La 5d": {"electrons_per_atom": 2.2, "centre_eV": -2.17, "lower_mark_eV": -6.8, "upper_mark_eV": -0.3}, "La 4f": {"electrons_per_atom": 0.2, "centre_eV": -1.59, "lower_mark_eV": -4.7, "upper_mark_eV": -0.2}, "Pt 5d": {"electrons_per_atom": 9.0, "centre_eV": -3.43, "lower_mark_eV": -4.5, "upper_mark_eV": -1.9}, "Sn 5s": {"electrons_per_atom": 1.4, "centre_eV": -7.51, "lower_mark_eV": -9.4, "upper_mark_eV": -2.9}, "Sn 5p": {"electrons_per_atom": 2.6, "centre_eV": -2.74, "lower_mark_eV": -6.0, "upper_mark_eV": -0.6}}, "states_at_the_fermi_level_per_eV_per_atom": 0.36, "mean_states_per_eV_per_atom_in_ranges_from_the_fermi_level": {"−1.5 to 0 eV": 0.56, "−0.3 to 0 eV": 0.45, "0 to 0.3 eV": 0.57, "0 to 1.5 eV": 0.68}, "shares_at_the_fermi_level_percent": {"La 5d": 45, "Sn 5p": 32, "Pt 5d": 7, "La 4f": 6, "Sn 5s": 3, "the rest": 6}, "states_at_the_fermi_level_per_eV_per_atom_of_its_element": {"La 5d": 0.49, "La 4f": 0.066, "Pt 5d": 0.15, "Sn 5s": 0.025, "Sn 5p": 0.23}}, "ground_state": {"method": "r²SCAN", "program": "our DFT code", "energy_above_hull_meV_per_atom": 70, "magnetic_order": "none"}, "notes_on_the_results": {"notes": ["Within 1.5 eV of the Fermi level the density of states, per eV and atom and averaged over about 0.1 eV, is highest (1.29) at the upper end of that range. Within 1.5 eV of the Fermi level it is lowest (0.26) at −1.30 eV."]}, "run_times": {"this_property": ["Our DFT code, r²SCAN single point with density of states (6 atoms, 9×9×9 k-mesh, 16×16×16 k-mesh for the density of states): 90 s on 16 vCPUs (AMD EPYC)."]}}